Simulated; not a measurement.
{"formula": "C24H38Br2NiO2P2", "space_group": "P-1", "property": "relaxed structure and formation energy", "method": {"name": "r²SCAN+rVV10", "program": "dft", "known_error": "On molecular and organic crystals with hydrogen in our tests, none with a Hubbard U, it put 14 formation energies 0.1 eV per atom below their measured enthalpies, and made volumes 5% too small, on average. Its competing phases and elements may have used any of our builds. Put on one zero, their energies agreed within 0.13 meV per atom in nine of ten, but about one magnetic run in fifty ended in another state."}, "notes": ["The hull is built from a list of measured and predicted phases of these elements, in the same method. Most of those were relaxed by a learned potential and then loosely by DFT, which in a few left the potential's cell as it was.", "In our tests the cohesive energies of 22 transition metals missed by 0.4 eV per atom on average, and a compound carries its elements' errors in proportion.", "The formation energy leaves out zero-point energy, which matters with so much hydrogen.", "The cohesive energy is relative to free atoms, and not to free molecules.", "An organic compound can lie far above the hull and still keep, since its bonds change only over high barriers.", "The groups are judged by their atoms' distances, and leave out bonds to metals.", "A label such as H1 counts that element's sites, in the structure's order.", "Our list of phases has no other structure of this formula, so none was compared."], "caution": "Some of these results are doubtful; see the notes after them.", "structure": {"cell": {"a": 8.089, "b": 8.588, "c": 10.797, "alpha": 108.75, "beta": 94.29, "gamma": 114.22}, "sites": [["Ni", "1a", 0, 0, 0], ["H", "2i", -0.0081, 0.852, 0.3406], ["H", "2i", 0.0941, 0.4135, 0.8826], ["H", "2i", 0.1099, 0.7222, 0.0785], ["H", "2i", 0.1263, 0.6538, 0.215], ["H", "2i", 0.1171, 0.7407, 0.4567], ["H", "2i", 0.1952, 0.7659, 0.8602], ["H", "2i", 0.2627, 0.159, 0.3881], ["H", "2i", 0.2789, 0.5452, 0.3965], ["H", "2i", 0.2774, 0.2244, 0.6405], ["H", "2i", 0.3211, 0.0643, 0.2379], ["H", "2i", 0.336, 0.9864, 0.3695], ["H", "2i", 0.341, 0.3444, 0.8966], ["H", "2i", 0.3632, 0.5763, 0.8015], ["H", "2i", 0.3823, 0.0811, 0.6446], ["H", "2i", 0.4058, 0.4669, 0.5714], ["H", "2i", 0.386, 0.6908, 0.0517], ["H", "2i", 0.441, 0.1669, 1.0096], ["H", "2i", 0.4961, 0.0673, 0.8576], ["H", "2i", 0.5151, 0.3243, 0.7207], ["C", "2i", 0.0474, 0.6996, 0.1613], ["C", "2i", 0.0541, 0.8776, 0.2578], ["C", "2i", 0.1507, 0.7665, 0.6616], ["C", "2i", 0.1747, 0.7058, 0.5315], ["C", "2i", 0.2168, 0.7197, 0.7596], ["C", "2i", 0.255, 0.0316, 0.317], ["C", "2i", 0.2655, 0.5972, 0.4989], ["C", "2i", 0.3087, 0.6116, 0.7256], ["C", "2i", 0.3347, 0.2108, 0.8381], ["C", "2i", 0.3334, 0.5503, 0.5961], ["C", "2i", 0.3777, 0.2088, 0.7023], ["C", "2i", 0.479, 0.1859, 0.9188], ["P", "2i", 0.0909, 0.0444, 0.8204], ["O", "2i", 0.0523, 0.8671, 0.6834], ["Br", "2i", 0.1982, 0.3065, 0.1273]], "relaxed_in": "r²SCAN+rVV10", "before_relaxation": {"source": "a measured one from the Crystallography Open Database", "space_group": "P-1", "cell": {"a": 8.287, "b": 8.8, "c": 10.927, "alpha": 109.64, "beta": 93.04, "gamma": 114.61}, "sites": [["Ni", "1a", 0, 0, 0], ["H", "2i", 0.006, 0.8562, 0.3319], ["H", "2i", 0.0835, 0.3942, 0.8737], ["H", "2i", 0.0937, 0.7188, 0.082], ["H", "2i", 0.1148, 0.6628, 0.2047], ["H", "2i", 0.1257, 0.7415, 0.4664], ["H", "2i", 0.2, 0.774, 0.8459], ["H", "2i", 0.2529, 0.1403, 0.3698], ["H", "2i", 0.274, 0.5603, 0.4094], ["H", "2i", 0.2771, 0.2317, 0.6562], ["H", "2i", 0.3015, 0.0518, 0.2325], ["H", "2i", 0.3219, 0.9909, 0.3525], ["H", "2i", 0.3394, 0.3379, 0.8927], ["H", "2i", 0.3521, 0.596, 0.7875], ["H", "2i", 0.3726, 0.1054, 0.6512], ["H", "2i", 0.3876, 0.4887, 0.5699], ["H", "2i", 0.4123, 0.7, 0.0603], ["H", "2i", 0.4325, 0.1758, 0.9947], ["H", "2i", 0.4792, 0.0845, 0.8572], ["H", "2i", 0.4901, 0.3221, 0.7202], ["C", "2i", 0.0437, 0.7005, 0.1581], ["C", "2i", 0.053, 0.8783, 0.2539], ["C", "2i", 0.1501, 0.7742, 0.6613], ["C", "2i", 0.1713, 0.7115, 0.5317], ["C", "2i", 0.2157, 0.7316, 0.7574], ["C", "2i", 0.25, 0.0288, 0.3069], ["C", "2i", 0.2597, 0.6043, 0.4982], ["C", "2i", 0.3053, 0.6252, 0.7222], ["C", "2i", 0.3274, 0.2153, 0.8384], ["C", "2i", 0.3268, 0.5616, 0.5931], ["C", "2i", 0.3707, 0.219, 0.7044], ["C", "2i", 0.4694, 0.1918, 0.9143], ["P", "2i", 0.0904, 0.0478, 0.8205], ["O", "2i", 0.0543, 0.8745, 0.6845], ["Br", "2i", 0.1914, 0.3015, 0.1284]]}}, "values": {"formation_energy_eV_per_atom": -0.198, "energy_above_hull_meV_per_atom": 111, "cohesive_energy_eV_per_atom": 4.46, "band_gap_eV": 1.95, "gap_is_direct": true, "least_direct_gap_eV": 1.95, "density_g_per_cm3": 1.69, "volume_Å3_per_atom": 9.11, "magnetic_order": "none", "covalent_groups_of_non_metals_per_formula_unit": {"C12H19OP": 2}, "dimensions_of_bonding": 0, "is_polar": false, "nearest_neighbours_Å": {"H–C": 1.08, "C–O": 1.38, "P–O": 1.64, "Ni–P": 2.21, "Ni–Br": 2.3}, "neighbours": {"Ni": "2 P at 2.21 Å and 2 Br at 2.30 Å [NiP₂Br₂ square]", "H1, H2, H3, H4, H5, H6, H7, H8, H9, H10, H11, H12, H13, H14, H15, H16, H17, H18 and H19": "1 C at 1.08 to 1.10 Å", "C1, C6, C11 and C12": "3 H at 1.09 Å and 1 C at 1.53 Å", "C2 and C9": "1 H at 1.10 Å, 2 C at 1.53 Å (C–C–C 111°) and 1 P at 1.84 to 1.85 Å", "C3": "1 O at 1.38 Å and 2 C at 1.39 Å", "C4, C5, C7, C8 and C10": "1 H at 1.08 Å and 2 C at 1.39 Å (C–C–C 119 to 121°)", "P": "1 O at 1.64 Å, 2 C at 1.84 and 1.85 Å and 1 Ni at 2.21 Å", "O": "1 C at 1.38 Å and 1 P at 1.64 Å (C–O–P 127°)", "Br": "1 Ni at 2.30 Å"}, "lowest_mixture_of_other_formulas": [{"formula": "CH4", "space_group": "I-43m", "share_of_atoms": 0.427, "formation_energy_eV_per_atom": -0.258, "structure_is_from": "the Materials Project"}, {"formula": "C4H12PBr", "space_group": "P6_3mc", "share_of_atoms": 0.313, "formation_energy_eV_per_atom": -0.288}, {"formula": "C", "share_of_atoms": 0.193}, {"formula": "NiP2O6", "space_group": "C2/c", "share_of_atoms": 0.043, "formation_energy_eV_per_atom": -2.144, "structure_is_from": "the Materials Project"}, {"formula": "NiBr2", "space_group": "R-3m", "share_of_atoms": 0.017, "formation_energy_eV_per_atom": -0.695, "structure_is_from": "the Materials Project"}, {"formula": "Ni2P", "space_group": "Fm-3m", "share_of_atoms": 0.006, "formation_energy_eV_per_atom": -0.526, "structure_is_from": "Alexandria"}], "energy_above_that_mixture_meV_per_atom": 111}, "measured": ["Measured at 150 K: a = 8.287 Å, b = 8.800 Å, c = 10.927 Å, α = 109.64°, β = 93.04° and γ = 114.61° (Vabre et al., Organometallics, 2014; COD 4084633). The relaxed volume is 5.4% smaller. In the measured cell, the relaxed fractional coordinates put every atom but H within 0.15 Å of its measured place, and every H within 0.31 Å. A measured place of H is often rough, above all where it was found with X-rays, which hardly see H and put it too near the atom that it is bonded to."], "notes_on_the_results": {"notes": ["DFT reaches this structure both by itself and after a learned potential has taken the relaxation's first steps. No distortion of lower symmetry was looked for, except any that an order of spins or orbitals brings, so the crystal may be unstable against one.", "Its volume ends 5% smaller than in the measured structure from which it began. The calculation leaves out thermal and zero-point expansion.", "The strongest bonds, judged by their lengths, form separate NiH₃₈C₂₄P₂O₂Br₂ groups, and the shortest contact between those is H–H at 2.21 Å. Between atoms other than H it is C–C at 3.30 Å.", "The formation energy is relative to ferromagnetic fcc Ni, H₂ molecules, graphite, black P (measured enthalpies usually start from red P or else from white P, which lies higher), O₂ molecules and solid Br₂.", "The Ni₂P in the mixture lies 20 meV per atom below a measured form, which is in space group P-62m (COD 1537576).", "No moments survive from a start with parallel spins.", "The band gap is direct, at the zone-boundary point k = (0, 0.5, 0). Here k is in the reciprocal axes of the conventional cell.", "In our tests on crystals of molecules, so narrow a gap in r²SCAN+rVV10 was typically 40 to 50% narrower than HSE06's."]}, "run_times": {"relaxation_and_ground_state": ["The learned potential PET-OMat, first guess at the structure, which DFT may not use (69 atoms): 38 s on 4 vCPUs (AMD EPYC).", "r²SCAN+rVV10 single point, 2 runs (69 atoms, 18 k-points, spin-polarised): 33 to 54 s each on 16 vCPUs (Intel Xeon).", "r²SCAN+rVV10 relaxation, 4 runs (69 atoms): from 15 s (72 k-points, 2 steps) to 40 s (18 k-points, 13 steps) on 16 vCPUs, summing to 95 s.", "r²SCAN+rVV10 single point with band energies, 3 runs (69 atoms, 18 k-points): from 10 s (bands at 30 k-points) to 17 s (bands at 96 k-points) on 16 vCPUs (AMD EPYC), summing to 38 s.", "Together these used 61 vCPU-minutes."]}}